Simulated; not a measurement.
{"formula": "Zr6CoGe2", "space_group": "P-62m", "property": "electric field gradients and quadrupole couplings", "method": {"name": "r²SCAN", "program": "dft", "known_error": "In our tests on 74 crystals, none a known magnet or with a U, 83 quadrupole couplings lay typically 10% from the measured ones, but small ones can be far off, and in four salts with nearly degenerate d orbitals Fe's Mössbauer splittings were mostly 1.6 to 3 times too large."}, "notes": ["The gradients are for atoms at rest. Vzz is the tensor's principal value of largest size. A coupling is the size of eQVzz/h, for the isotope's tabulated quadrupole moment Q (Stone, IAEA, INDC(NDS)-0833, 2021). A site's number counts its element's sites in the structure's order.", "The gradients are those of the magnetic state, whose order, uneven filling of the orbitals or slight distortion can give a site a gradient or an asymmetry that the structure's symmetry forbids. Where it makes a site's atoms differ, the largest is given. An NQR line leaves out the hyperfine field of that order, which would split it.", "The remaining notes are on the crystal's structure and ground state.", "r²SCAN puts the magnetic metals Cr, Fe and Co too low in energy beside many of their compounds, so one that has been made can seem unstable, most of all where that element is among its competing phases."], "caution": "Some of these results are doubtful; see the notes after them.", "values": {"sites": {"Zr1": {"Vzz_1e21_V_per_m2": -3.39, "asymmetry": 0.4, "isotope": "91Zr", "quadrupole_coupling_size_MHz": 14.4, "highest_NQR_line_MHz": 4.2}, "Zr2": {"Vzz_1e21_V_per_m2": -0.92, "asymmetry": 0.83, "isotope": "91Zr", "quadrupole_coupling_size_MHz": 3.93, "highest_NQR_line_MHz": 1.07}, "Co": {"Vzz_1e21_V_per_m2": 8.29, "asymmetry": 0.0, "Vzz_axis": "along c", "isotope": "59Co", "quadrupole_coupling_size_MHz": 84.2, "highest_NQR_line_MHz": 18.1}, "Ge": {"Vzz_1e21_V_per_m2": 5.2, "asymmetry": 0.0, "isotope": "73Ge", "quadrupole_coupling_size_MHz": 24.6, "highest_NQR_line_MHz": 4.11}}}, "structure": {"cell": {"a": 7.562, "c": 3.558}, "sites": [["Zr", "3f", 0.4113, 0, 0], ["Zr", "3g", 0.753, 0, 0.5], ["Co", "1a", 0, 0, 0], ["Ge", "2d", "1/3", "2/3", 0.5]], "relaxed_in": "r²SCAN", "starting_structure": "a calculated one from the Alexandria database"}, "ground_state": {"method": "r²SCAN", "program": "dft", "energy_above_hull_meV_per_atom": 47, "magnetic_order": "ferromagnetic"}, "notes_on_the_results": {"notes": ["By Löwdin's projections, Co's d orbitals hold 7.87 electrons, and dxy + dx²−y² − (dxz + dyz)/2 − dz² is +0.07, with z along the axis of Vzz. These counts move charge from anions to cations, so they compare only between sites with like neighbours, and to about 0.03 electron. A positive imbalance makes Vzz more positive, but uneven p orbitals, which aren't counted, often outweigh it.", "At Zr1, Zr2 and Ge, a coarser mesh of k-points may change the gradient by up to a quarter, or by 0.04 × 10²¹ V/m² where it is small.", "Where the asymmetry is near 1, Vzz's sign and axis say little.", "The remaining notes are on the crystal's structure and ground state.", "DFT often gives a metal weak moments that the real one lacks, so this one's may not be real."]}, "run_times": {"this_property": ["r²SCAN single point with electric field gradients, 2 runs (9 atoms, spin-polarised): 75 s (1,458 k-points) and 2.0 min (2,783 k-points) on 16 vCPUs (AMD EPYC).", "r²SCAN single point (9 atoms, 686 k-points, spin-polarised): 3.3 min on 4 vCPUs (AMD EPYC).", "Together these used 65 vCPU-minutes."]}}